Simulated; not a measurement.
{"step": "Ge–H + H₂O → Ge–OH + H₂", "site": "a dangling bond on Ge, backed by two Ge and one Si", "place": "0.5 Å into the Si₀.₂₅Ge₀.₇₅ from interface 2, relaxed Si₀.₂₅Ge₀.₇₅(001) under SiO₂", "stack": "SiO₂ on relaxed Si₀.₂₅Ge₀.₇₅(001)", "series": ["a molecule that takes the H off one passivated site (at H109, a dangling bond on Ge, backed by two Ge and one Si) in a stack of SiO₂ on relaxed Si₀.₂₅Ge₀.₇₅(001), by the molecule", "the step X–H + H₂O → X–OH + H₂ (X is the site's own atom), at the dangling bonds in a stack of SiO₂ on relaxed Si₀.₂₅Ge₀.₇₅(001)", "X–H + H₂O → X–OH + H₂ (X is the site's own atom), at the dangling bond that H109 leaves in a stack of SiO₂ on relaxed Si₀.₇₅Ge₀.₂₅(001), and in stacks of the same bonding, by the channel's share of Ge"], "model": "The clean cell has 212 atoms and is 11.2 × 11.2 Å in the plane. It repeats 18 Å of Si₀.₂₅Ge₀.₇₅ and 12 Å of amorphous SiO₂, with no vacuum. In the plane the Si₀.₂₅Ge₀.₇₅ has r²SCAN's lattice constant (a = 5.611 Å). The alloy is ordered, but its atoms that bond to the film's anions are all Si, and those that bear H are Ge. Its band edges are those of a 16-atom cell of another order, which in r²SCAN lay within 0.06 eV (about 10% of the gap) of the mean of six random 64-atom ones. The film is one small, fully bonded network of about 2.2 g/cm³, which stands in for the glass. The channel's atoms with one, two and three bonds to O number 5, 2 and 1 at interface 1, and 4, 3 and 2 at interface 2. The cell has the bonds of a model of SiO₂ on relaxed Si₀.₅Ge₀.₅(001). That is one of 48 networks that were annealed by switching bonds under a model of springs, with four H atoms on chosen sorts of site. The learned potential PET-MAD relaxed the lowest, and r²SCAN chose among eight for a low energy, a clean gap, a small field in the channel and a usual density. The cell was aged until 47 anneals and pushes with PET-MAD proposed nothing that r²SCAN put 0.01 eV lower. r²SCAN then relaxed its atoms and its period. A real interface has many local structures, and this is only one. The alloy's order has two planes of pure Ge and two of half Ge in turn, which a trend with depth will follow.", "method": "Plane-wave PAW DFT in our DFT code, with waves that fade out about a cutoff of 510 eV and end at 561, the one k-point (¼, ¼, ¼) and 0.01 eV of Gaussian smearing. A model of springs sketched routes for this step, with its possible partners and the sides from which they meet. A learned potential followed those, and proposed 4 routes. The meta-GGA r²SCAN took a single point at each one's top, and relaxed the ends of each, with all atoms free in a fixed lattice. It ran a climbing-image nudged elastic band of five inner images on 3 of them, and the one with about the lowest top is given, with a preference for the named bonds and for low ends. The screened hybrid HSE06 then relaxed that route's ends and band again. The values in the double range-separated hybrid HISS are single points on HSE06's structures. The values in r²SCAN+rVV10 and the GGA RPBE are single points on r²SCAN's structures. The periodic images of each stage's fitted dipole are removed by this study's own model of layered dielectrics. Every functional's start, top and end were solved with a search for lower electronic states. This is one step at one site of one model, and another mechanism can be lower. The energies have no vibrations, tunnelling or temperature.", "known_errors": "Against 10 measured activation energies of H₂'s reaction with dangling bonds and of the H's loss, with zero-point terms, HSE06 was 0.35 eV off on average (16% of their size). That missed our marks, but beat predicting no change between like cases. The others' mean misses were: HISS 0.36 eV (17%), r²SCAN 0.39 eV (18%). At the Si and Ge of a channel, its barriers counted from H₂ in the gas were on average 0.33 eV too low (21%), and its energies to free an H atom 0.48 eV too high (18%). Some of the measured barriers count from H₂ dissolved in the oxide, which could move that first error by 0.1 eV (6%) either way. Those are all in Si, SiGe, SiC or SiO₂, and no other material's, passivant's or step's energy was checked. In 162 cases drawn at random, a wider search from another seed found a top over 0.1 eV lower in r²SCAN for 11, by up to 1.05 eV (65% of its barrier). In 124 cases, VASP's r²SCAN barrier on the same structures differed by 0.01 eV on average (0.9%).", "notes": ["In r²SCAN another route's end, with the products placed otherwise, lies 0.62 eV under this one's, so the barrier from there is that much higher."], "conventions": "The reaction energy is the end's less the start's. Each is this route's own local minimum, with the reactants or the products side by side, and their lowest form can lie well under it. Atoms keep their numbers in the clean stack, but for added ones and the site's own H, which follow those, and z runs across the layers. Each near atom is given in one periodic image, so a bond may cross the cell's edge. An IAO charge is an atom's charge in our DFT code's intrinsic atomic orbitals.", "bonds_in_HSE06": {"broken": ["Ge3–H213", "O214–H216"], "formed": ["Ge3–O214", "H213–H216"]}, "barrier_eV": {"HSE06": 1.99, "HISS": 2.2, "r²SCAN": 2.08, "r²SCAN+rVV10": 2.07, "RPBE": 1.99}, "reverse_barrier_eV": {"HSE06": 0.95, "HISS": 1.1, "r²SCAN": 1.05, "r²SCAN+rVV10": 1.03, "RPBE": 0.98}, "reaction_energy_eV": {"HSE06": 1.04, "HISS": 1.1, "r²SCAN": 1.03, "r²SCAN+rVV10": 1.04, "RPBE": 1.0}, "eV over the neutral passivated site alone and H₂O in the gas": {"start": {"HSE06": -0.04, "HISS": -0.11, "r²SCAN": -0.29, "r²SCAN+rVV10": -0.49, "RPBE": 0.31}, "top": {"HSE06": 1.94, "HISS": 2.09, "r²SCAN": 1.79, "r²SCAN+rVV10": 1.58, "RPBE": 2.3}, "end": {"HSE06": 1.0, "HISS": 0.99, "r²SCAN": 0.75, "r²SCAN+rVV10": 0.55, "RPBE": 1.32}}, "agreement_of_the_functionals": {"spread_of_the_barrier": "0.21 eV, or 11% of HSE06's barrier", "all_give_the_reaction_energy_one_sign": true}, "paths": {"HSE06": {"distance_along_it_angstrom": [0.0, 2.08, 4.13, 7.33, 10.15, 12.89, 14.77], "uncorrected_energy_eV": [0.0, 0.1, 0.07, 0.25, 0.65, 2.0, 1.04], "lengths_angstrom": {"Ge3–H213": [1.53, 1.53, 1.53, 1.53, 1.53, 2.16, 2.86], "Ge3–O214": [4.56, 4.52, 3.97, 3.04, 3.03, 2.0, 1.8], "H213–H216": [5.04, 4.11, 4.08, 2.93, 1.85, 2.04, 0.75], "O214–H216": [0.96, 0.96, 0.96, 0.96, 0.96, 0.98, 1.95]}}, "r²SCAN": {"distance_along_it_angstrom": [0.0, 2.41, 4.5, 6.33, 8.98, 11.28, 12.58], "uncorrected_energy_eV": [0.0, 0.14, 0.33, 0.32, 0.61, 2.08, 1.03], "lengths_angstrom": {"Ge3–H213": [1.53, 1.53, 1.53, 1.53, 1.53, 2.14, 2.87], "Ge3–O214": [4.58, 3.68, 3.31, 3.06, 3.01, 2.0, 1.81], "H213–H216": [4.97, 3.53, 2.28, 2.73, 2.03, 1.2, 0.75], "O214–H216": [0.96, 0.96, 0.96, 0.96, 0.96, 1.09, 1.95]}}}, "hydrogen's_vibrations_in_r²SCAN": {"moving_atoms_with_all_others_held": ["H213", "H216"], "harmonic_modes_per_cm": {"start": [216, 549, 612, 1124, 2107, 3734], "top": ["727i", 541, 670, 1220, 1296, 1898], "end": [456, 530, 603, 643, 658, 4224]}, "zero_point_energy_to_add_eV": {"barrier": {"H": -0.168, "D": -0.119}, "reverse_barrier": {"H": -0.092, "D": -0.065}, "reaction_energy": {"H": -0.076, "D": -0.054}}}, "rates": {"about": "Estimates as (kT/h) exp(−barrier/kT), with any zero-point term above, and with no entropy or tunnelling. They are for atoms that already lie as at that end, so the supply of a reactant isn't in them. A barrier under 0.15 eV has none, nor has a path with no top between its ends, or an end that is held or that lies over a dip. The isotope ratio is from the harmonic partition functions of the modes above. An error of 0.1 eV is a factor of 18 at 125 °C, and of 6 at 400 °C.", "forward at 125 °C": {"log10_per_second": {"HSE06": -10.1, "HISS": -12.8, "r²SCAN": -11.3, "r²SCAN+rVV10": -11.2, "RPBE": -10.1}, "spread_in_decades": 2.7, "rate_over_that_with_D_for_every_moving_H": 5.3}, "forward at 400 °C": {"log10_per_second": {"HSE06": -0.5, "HISS": -2.1, "r²SCAN": -1.2, "r²SCAN+rVV10": -1.1, "RPBE": -0.5}, "spread_in_decades": 1.6, "rate_over_that_with_D_for_every_moving_H": 2.9}, "reverse at 125 °C": {"log10_per_second": {"HSE06": 2.1, "HISS": 0.2, "r²SCAN": 0.8, "r²SCAN+rVV10": 1.0, "RPBE": 1.7}, "spread_in_decades": 1.9, "rate_over_that_with_D_for_every_moving_H": 3.1}, "reverse at 400 °C": {"log10_per_second": {"HSE06": 6.7, "HISS": 5.6, "r²SCAN": 6.0, "r²SCAN+rVV10": 6.1, "RPBE": 6.5}, "spread_in_decades": 1.1, "rate_over_that_with_D_for_every_moving_H": 2.3}}, "electrons_in_HSE06": {"gap of Si₀.₂₅Ge₀.₇₅, eV": 0.83, "start": {"iao_charges": {"H213": -0.04, "O214": -0.79, "H215": 0.39, "H216": 0.4, "Ge3": -0.01}}, "top": {"iao_charges": {"H213": -0.23, "O214": -0.64, "H215": 0.39, "H216": 0.39, "Ge3": 0.27}}, "end": {"iao_charges": {"H213": -0.06, "O214": -0.79, "H215": 0.38, "H216": 0.07, "Ge3": 0.39}}}, "ends_in_HSE06": {"start": [{"atom": "H213", "bonds_angstrom": {"Ge3": 1.527}}, {"atom": "O214", "bonds_angstrom": {"H216": 0.957, "H215": 0.961}, "bond_angles_degrees": [106.0]}, {"atom": "H215", "bonds_angstrom": {"O214": 0.961}}, {"atom": "H216", "bonds_angstrom": {"O214": 0.957}}, {"atom": "Ge3", "bonds_angstrom": {"H213": 1.527, "Si108": 2.338, "Ge12": 2.453, "Ge11": 2.478}, "bond_angles_degrees": [97.9, 107.4, 107.9, 108.1, 115.6, 118.9]}], "end": [{"atom": "H213", "bonds_angstrom": {"H216": 0.751}}, {"atom": "O214", "bonds_angstrom": {"H215": 0.961, "Ge3": 1.799}, "bond_angles_degrees": [109.3]}, {"atom": "H215", "bonds_angstrom": {"O214": 0.961}}, {"atom": "H216", "bonds_angstrom": {"H213": 0.751}}, {"atom": "Ge3", "bonds_angstrom": {"O214": 1.799, "Si108": 2.334, "Ge12": 2.459, "Ge11": 2.517}, "bond_angles_degrees": [99.4, 104.1, 106.7, 110.3, 116.0, 120.8]}]}, "near_atoms_in_HSE06_angstrom": {"start": {"H216": [-1.72, -1.62, -4.86], "O214": [-2.15, -1.66, -4.01], "H215": [-2.08, -2.58, -3.72], "O110": [0.59, 1.82, 0.43], "H213": [-0.32, -0.89, -0.08], "Ge3": [-1.32, -1.9, 0.47], "Si4": [2.04, 1.43, -0.22], "O111": [2.37, -0.01, 0.45], "Si10": [-0.23, 2.3, 1.8], "O191": [1.99, 1.26, -1.85], "O200": [-2.43, 0.35, -1.82], "O177": [-0.15, 0.55, -3.12], "Si15": [2.88, -0.93, 1.71], "Ge11": [-2.89, -0.65, 1.93], "Ge19": [-1.41, 0.72, 3.29], "Ge20": [1.3, -2.04, 3.27], "Si118": [1.45, 0.69, -3.29], "Si122": [-1.62, 1.15, -2.96], "Ge12": [-0.09, -3.49, 1.87], "Si108": [-2.9, -2.83, -0.97], "Si136": [-3.97, -0.16, -1.82], "O172": [-3.96, -1.75, -1.57], "Si28": [-0.08, -0.68, 4.73], "O211": [-2.52, -3.82, -2.22], "O173": [-2.43, 1.08, -4.36], "O163": [-3.64, -3.78, 0.1], "O149": [0.9, -2.53, -5.1], "Si131": [-3.58, -4.86, -2.88], "Si135": [0.16, -3.61, -6.03], "O166": [-3.33, -4.79, -4.47], "O153": [-1.15, -2.9, -6.68], "O184": [-3.58, -1.98, -6.89], "Si134": [-2.55, -3.06, -7.46]}, "top, those over 0.1 Å from the start": {"H216": [0.0, 0.0, 0.0], "O214": [-0.38, -0.74, -0.53], "H215": [-1.05, -0.34, -1.13], "O110": [0.64, 1.65, 0.45], "H213": [0.0, -0.82, 1.87], "Ge3": [-1.38, -1.98, 0.67], "O111": [2.58, -0.01, 0.33], "O200": [-2.36, 0.32, -1.93], "O177": [-0.15, 0.62, -3.22], "Ge11": [-2.97, -0.67, 2.03], "Ge20": [1.1, -1.79, 3.01], "Si122": [-1.64, 1.18, -3.14], "Ge12": [-0.05, -3.63, 1.91], "O172": [-3.89, -1.73, -1.66], "O173": [-2.46, 0.88, -4.49], "O184": [-3.52, -1.88, -6.79]}, "end, those over 0.1 Å from the start": {"H216": [0.32, -0.3, 1.25], "O214": [-0.11, -1.09, -0.48], "H215": [-0.52, -0.66, -1.24], "H213": [0.31, -0.3, 2.0], "Ge3": [-1.36, -2.01, 0.43], "O111": [2.51, 0.06, 0.46], "O172": [-3.97, -1.75, -1.69], "O173": [-2.44, 0.89, -4.42], "O163": [-3.74, -3.73, 0.08], "O184": [-3.54, -1.9, -6.79]}}, "other_routes_in_r²SCAN": ["Its top lies 0.02 eV over the given one's.", "Its top lies 0.05 eV over the given one's."], "run_times": ["r²SCAN relaxation in our DFT code (212 atoms): 55 s on 16 vCPUs (AMD EPYC).", "r²SCAN single point with a search for lower states in our DFT code, 4 runs (212 to 215 atoms): 140 to 301 s each on 16 vCPUs (AMD EPYC, Intel Xeon).", "sketches of the reaction's routes from a model of springs: 5 s on 2 vCPUs (AMD EPYC).", "searches for saddles and their ends with a learned potential, and not DFT (215 atoms): 146 s on one shared H100.", "r²SCAN single point in our DFT code, 4 runs (215 atoms): 46 to 68 s each on 16 vCPUs (AMD EPYC, Intel Xeon).", "r²SCAN relaxation of a reaction's end in our DFT code, 8 runs (215 atoms): 94 to 339 s each on 16 vCPUs (AMD EPYC, Intel Xeon).", "r²SCAN elastic band in our DFT code, 3 runs (215 atoms): 956 to 1,921 s each on 16 vCPUs (AMD EPYC).", "HSE06 relaxation in our DFT code (212 atoms): 328 s on 16 vCPUs (AMD EPYC).", "HSE06 single point with a search for lower states in our DFT code (212 atoms): 38 s on one H200.", "HSE06 relaxation of a reaction's end in our DFT code, 2 runs (215 atoms): 481 to 1,173 s each on 16 vCPUs (AMD EPYC, Intel Xeon).", "HSE06 elastic band in our DFT code (215 atoms): 7,070 s on 32 vCPUs (AMD EPYC).", "HSE06 single point with a search for lower states in our DFT code, 3 runs (215 atoms): 640 to 935 s each on 32 vCPUs (AMD EPYC).", "HISS single point with a search for lower states in our DFT code, 3 runs (215 atoms): 823 to 3,406 s each on 32 vCPUs (AMD EPYC, AMD EPYC 9755, Intel Xeon).", "HISS single point with a search for lower states in our DFT code (212 atoms): 64 s on one H100.", "RPBE single point with a search for lower states in our DFT code, 4 runs (212 to 215 atoms): 89 to 119 s each on 16 vCPUs (AMD EPYC).", "r²SCAN+rVV10 single point with a search for lower states in our DFT code, 4 runs (212 to 215 atoms): 110 to 414 s each on 16 vCPUs (AMD EPYC, Intel Xeon).", "r²SCAN displacements of hydrogen in our DFT code, 3 runs (215 atoms): 394 to 1,528 s each on 16 vCPUs (AMD EPYC, Intel Xeon)."]}